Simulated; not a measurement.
{"formula": "Ba3Fe2Ge4O14", "space_group": "C2", "property": "surface energy and band edges", "of": {"face": "(1 1 -1)", "terminations": ["O, with O at 0.24 Å, GeO at 0.85 Å, Ba at 1.07 Å, half a plane of O at 1.41 Å and Fe at 1.78 Å beneath it as cut", "half a plane of O, with O at 0.66 Å, Ba at 0.92 Å and Ge at 1.70 Å beneath it as cut"]}, "method": {"name": "r²SCAN+U (U = 2.5 eV on Fe) on a slab", "program": "dft"}, "notes": ["The cut isn't flat, but goes round some atoms.", "The cut breaks 14.2 Ba–O (2.58 to 3.18 Å), 3.9 Fe–O (1.94 to 2.11 Å) and 1.3 Ge–O (1.82 Å) bonds per nm², for the two new faces together.", "The slab's two sides differ, so its energy and stress are their means, and any pair of numbers is in the order of the terminations.", "With a U, the d or f electrons at a face may have several states, and no other was sought.", "The slab is bare and stoichiometric. A learned potential (PET-OMat) chose its cut.", "The remaining notes are on the crystal's structure and ground state.", "In our tests on oxides, the gap in r²SCAN with a U missed measured ones by 0.5 eV on average, and was about as often too wide as too narrow.", "r²SCAN+U can choose the wrong magnetic order, or give one to a crystal that really has none."], "caution": "Some of these results are doubtful; see the notes after them.", "structure": {"cell": {"a": 14.935, "b": 8.477, "c": 5.266, "beta": 90.91}, "sites": [["Ba", "2a", 0, 0, 0], ["Ba", "4c", 0.2066, 0.6417, 0.9925], ["Fe", "2a", 0, 0.4354, 0], ["Fe", "2b", 0, 0.6655, 0.5], ["Ge", "4c", 0.1238, 0.3109, 0.4878], ["Ge", "4c", 0.168, 0.9341, 0.5091], ["O", "4c", 0.055, 0.259, 0.2347], ["O", "4c", 0.0588, 0.5869, 0.2225], ["O", "4c", 0.0866, 0.8173, 0.6517], ["O", "4c", 0.1047, 0.438, 0.737], ["O", "4c", 0.1547, 0.1263, 0.6435], ["O", "4c", 0.1701, 0.9327, 0.1854], ["O", "4c", 0.2286, 0.3714, 0.345]], "relaxed_in": "r²SCAN+U (U = 2.5 eV on Fe)", "starting_structure": "a calculated one from the Materials Project", "slab": {"atoms": 115, "thickness_A": 21.5, "surface_cell": {"a": 8.59, "b": 9.98, "gamma": 64.7}}}, "values": {"mean_surface_energy_J_per_m2": null, "ionisation_energy_eV": null, "electron_affinity_eV": null}, "ground_state": {"method": "r²SCAN+U", "program": "dft", "energy_above_hull_meV_per_atom": 4, "magnetic_order": "ferrimagnetic"}, "notes_on_the_results": {"notes": ["As cut, the slab has an electric field inside, from a polar cut or from charge that passes between its sides, and it wasn't relaxed. Another termination of this face needn't have one. Such a field tilts a slab's levels, and makes its energy depend on its thickness. So its figures are unreliable, and none is given as a value."], "on_the_method": {"known_error": "None applies, since it gives no value."}}, "run_times": {"this_property": ["The learned potential PET-OMat, first guess at the structure, which DFT may not use (23 atoms): 17 s on 4 vCPUs (AMD EPYC).", "The learned potential PET-OMat, screening and relaxations of candidate slabs, 6 runs: from 2.2 min (at most 96 atoms, 1 face) to 10 min (at most 96 atoms, 12 faces) on 16 vCPUs (AMD EPYC), summing to 27 min.", "r²SCAN+U single point, 21 runs (spin-polarised): from 14 s (23 atoms, 36 k-points) to 12 min (69 atoms, 77 k-points, cell with vacuum) on 16 vCPUs (AMD EPYC), summing to 68 min.", "r²SCAN+U single point, 3 runs (spin-polarised, cell with vacuum): from 17 min (115 atoms, 42 k-points) to 29 min (138 atoms, 36 k-points) on 32 vCPUs (AMD EPYC), summing to 65 min.", "r²SCAN+U single point (23 atoms, 32 k-points, spin-polarised): 46 s on 4 vCPUs (AMD EPYC).", "r²SCAN+U relaxation in a fixed cell, 6 runs (spin-polarised, cell with vacuum): from 69 s (46 atoms, 8 k-points, 7 steps) to 5.2 min (138 atoms, 4 k-points, 7 steps) on 16 vCPUs (AMD EPYC), summing to 20 min.", "r²SCAN+U single point with band energies, 3 runs (spin-polarised, cell with vacuum): from 2.2 min (69 atoms, 12 k-points, bands at 22 k-points) to 12 min (138 atoms, 8 k-points, bands at 22 k-points) on 16 vCPUs (AMD EPYC), summing to 22 min.", "r²SCAN+U single point with band energies (23 atoms, 30 k-points, bands at 1 k-point, spin-polarised): 38 s on 4 vCPUs (AMD EPYC).", "HSE06 single point with band energies (23 atoms, 30 k-points, bands at 1 k-point, spin-polarised): 72 s on 16 vCPUs (AMD EPYC).", "HSE06 single point (92 atoms, 3 k-points, spin-polarised, cell with vacuum): 6.9 min on 16 vCPUs (AMD EPYC).", "Together these used 73 vCPU-hours.", "These runs were for 6 cuts of its faces together."]}}